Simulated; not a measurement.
{"material": "amorphous SiO₂/largely crystalline HfO₂ with an oxide layer of 75% Ba and 25% Sr", "family": "dipole layers between amorphous silica and largely crystalline hafnia", "design": {"dopant": "Sr", "codopant": "Ba", "share": 75}, "added_cations_1e14_per_cm2": {"Ba": 5.44, "Sr": 1.81}, "method": "Learned potentials made this structure. NEP89 quenched the two films, and PET-MAD relaxed them, and then, with every mass set to 25 u, melted the middle of the stack at 5000 K, held it at 3200 K for 4.5 ps, cooled it to 1400 K in 9 ps and then to 100 K, and relaxed it. r²SCAN at 500 eV (PAW, Γ point, dipole correction) then relaxed it for up to 12 steps, towards 0.12 eV/Å. Atoms tagged 0 stayed where the potentials put them, and those tagged 2 moved as one body. The undoped stacks' and crystalline oxides' values were calculated beforehand in the DFT code, with the same PAW files. A threshold shift is the vacuum step of a blank, which is the same stack with a layer of HfO₂, less this stack's.", "check_against_measurements": "This method missed its check: for six elements, differences between mean shifts were 0.32 V off, where 0.25 was allowed and predicting no change gives 0.44. That supports a large change's direction, and not its size. The other quantities are unchecked. No measured shift was compared for Ba. Measured with Sr alone, in other stacks: the most negative of five caps of unknown dose (Kirsch et al., Applied Physics Letters, 2008), whose shifts were 0.25 to 0.6 V in size (Sivasubramani et al., VLSI Symposium 2007).", "limits": "There is no silicon channel, gate metal or fixed charge, and the layer was put at the interface by hand. The potentials have no explicit long-range electrostatics. PET-MAD's energies favour large dipoles more than r²SCAN's do, so it probably exaggerates differences between layers. The slab's free faces can set its gap. The melt's height is fixed by an assumed volume for each oxide, which the added thickness mostly repeats.", "note": "This is one small glass. Its step scatters from glass to glass by 0.6 to 1.2 V, depending on the layer, so only the mean of many is a prediction. A state's shares are as the DFT code divides it among the atoms, and another division would give other shares.", "zero_of_the_shifts": "The blank only adds HfO₂ to HfO₂, which should shift nothing, yet its vacuum step lies 0.26 ± 0.05 V from that of the stack with no layer, for an unknown cause. So the zero of these shifts is unsure by about that much, and those from the blank were mostly more negative than the measured ones.", "threshold_shift_of_all_cells_V": {"mean": -1.369, "standard_error": 0.078, "cells": 128, "mean_from_the_stack_with_no_layer": -1.104}, "r2SCAN": {"vacuum_step_hafnia_less_silica_eV": 0.189, "slab_gap_eV": 3.669, "highest_filled_state_shares": {"O": 0.93, "Si": 0.0, "Hf": 0.05, "Ba": 0.02, "Sr": 0.0}, "lowest_empty_state_shares": {"O": 0.68, "Si": 0.22, "Hf": 0.0, "Ba": 0.03, "Sr": 0.06}, "threshold_shift_V": -0.736, "largest_force_left_eV_per_angstrom": 0.232, "dopants": {"Ba": {"effective_coordination_number": 5.53, "oxygen_bond_angstrom": 2.674, "share_of_its_oxygens_on_Si": 0.52, "share_of_its_oxygens_on_Hf": 0.59}, "Sr": {"effective_coordination_number": 4.0, "oxygen_bond_angstrom": 2.449, "share_of_its_oxygens_on_Si": 0.78, "share_of_its_oxygens_on_Hf": 0.44}}, "Si_O_Si_bridges": 42, "oxygens_on_one_Si": 12, "O_O_bonds": 0}, "structure_from_the_learned_potentials": {"cell_angstrom": [10.5, 10.5, 30.0], "elements": "O O Si Si O O O O O Si O O O Si Si Si O O Si O Si O O Si O Si O Si O O O O O O O Si Si O Si O Si Si Si O O O Si Si O Si O O O O Si O O Si O O O O O O Si O O O O O Si O Hf O O O O Hf Hf Hf O O O O O Hf O Hf O Hf O O O O Hf Hf O O Hf O O O Hf Hf Hf O O O O Hf O O Hf O O Hf Hf O O O O O O O O Hf O Hf O O O O Hf O O O Hf Hf O Hf O O Hf O Ba O Ba O Ba O O O Sr Ba Sr Ba O Ba O O", "tags": "0101110001010011111010110011101101100000001000010100000110111011010100112212122211112121211122221212111212221122211211221221111211121221222112121111111111111111", "positions_angstrom": [[4.548, 9.423, 6.487], [9.767, 3.413, 9.631], [1.286, 8.733, 9.096], [0.541, 2.448, 10.011], [10.187, 4.62, 16.066], [3.729, 1.698, 11.185], [8.358, 1.677, 8.657], [8.595, 7.397, 7.95], [8.01, 4.345, 7.762], [4.479, 5.5, 10.281], [7.079, 8.586, 5.997], [0.269, 1.294, 11.108], [4.397, 6.359, 8.874], [4.321, 5.8, 7.377], [6.11, 9.601, 13.491], [3.693, 0.892, 12.626], [8.93, 8.577, 10.384], [0.711, 5.712, 12.168], [9.347, 3.745, 14.938], [0.946, 1.65, 8.639], [9.328, 7.255, 9.417], [2.76, 8.645, 8.408], [5.98, 1.495, 9.917], [10.083, 6.195, 13.257], [8.089, 6.135, 5.771], [7.242, 4.876, 6.418], [7.469, 9.447, 12.522], [4.537, 2.294, 9.916], [6.281, 10.49, 14.787], [6.336, 0.711, 5.515], [4.839, 10.201, 12.516], [2.946, 5.66, 10.873], [6.229, 2.314, 7.554], [5.563, 8.13, 13.894], [3.764, 1.693, 13.974], [0.662, 1.818, 7.028], [0.393, 9.435, 6.421], [3.767, 2.085, 8.489], [6.037, 2.273, 5.957], [2.039, 2.406, 6.452], [8.977, 3.139, 8.226], [6.831, 1.205, 8.555], [0.864, 10.415, 11.69], [0.237, 0.528, 6.122], [6.647, 10.227, 7.934], [4.456, 2.57, 5.816], [3.451, 2.866, 7.072], [8.836, 8.766, 11.993], [1.895, 8.942, 5.979], [1.919, 4.708, 11.715], [9.952, 2.892, 6.943], [6.951, 3.549, 5.445], [3.434, 4.455, 7.354], [9.718, 8.455, 5.828], [8.378, 7.651, 6.363], [4.867, 3.896, 10.094], [1.555, 3.506, 10.698], [3.227, 8.516, 6.834], [10.171, 9.628, 12.464], [7.827, 3.598, 15.46], [2.171, 0.12, 12.659], [3.613, 6.975, 6.507], [2.954, 6.248, 14.574], [5.495, 6.11, 11.328], [6.135, 9.835, 6.437], [8.831, 5.96, 10.143], [0.512, 7.299, 9.273], [9.115, 4.906, 13.602], [0.296, 9.447, 8.034], [5.799, 5.492, 6.811], [3.44, 4.68, 14.417], [1.483, 9.458, 10.522], [1.464, 0.184, 23.025], [5.299, 8.938, 22.546], [3.857, 7.141, 20.679], [0.096, 0.188, 24.498], [6.448, 1.711, 18.786], [9.301, 1.934, 24.125], [1.463, 7.184, 23.024], [9.301, 8.932, 24.128], [6.188, 9.036, 18.792], [9.209, 0.436, 20.405], [1.257, 0.21, 20.924], [8.916, 6.021, 19.355], [5.344, 7.187, 24.504], [7.397, 7.216, 18.858], [8.156, 0.184, 24.554], [1.359, 5.781, 15.951], [2.576, 1.934, 22.741], [10.346, 5.248, 20.391], [3.571, 5.424, 18.848], [1.309, 3.647, 20.932], [0.097, 7.187, 24.498], [8.156, 3.684, 24.552], [4.048, 8.932, 24.129], [6.713, 7.184, 23.03], [4.994, 4.429, 14.517], [0.049, 5.44, 22.541], [2.568, 0.275, 18.809], [7.824, 1.934, 22.742], [3.787, 2.159, 18.684], [9.352, 3.493, 20.246], [5.123, 5.411, 20.385], [1.464, 3.684, 23.024], [4.938, 8.935, 20.436], [8.155, 7.183, 24.555], [5.344, 0.186, 24.503], [7.825, 5.435, 22.741], [6.404, 3.711, 20.872], [5.194, 1.988, 20.349], [7.827, 8.933, 22.742], [5.345, 3.686, 24.504], [4.048, 5.433, 24.13], [2.918, 0.219, 16.867], [3.93, 3.694, 20.72], [4.049, 1.933, 24.131], [7.629, 0.064, 19.123], [6.439, 7.215, 20.836], [0.049, 8.938, 22.541], [5.298, 5.439, 22.547], [0.941, 7.226, 20.704], [0.096, 3.685, 24.496], [2.903, 3.685, 24.552], [3.52, 8.788, 18.84], [8.799, 8.707, 19.31], [0.036, 1.928, 20.461], [3.952, 0.247, 20.376], [6.713, 0.183, 23.031], [6.422, 0.159, 20.942], [7.628, 7.456, 16.898], [1.86, 7.202, 17.149], [2.904, 0.184, 24.553], [2.393, 7.082, 19.15], [0.049, 1.939, 22.539], [2.577, 8.934, 22.738], [0.984, 9.314, 18.768], [9.3, 5.434, 24.126], [6.712, 3.684, 23.03], [5.297, 1.939, 22.546], [2.576, 3.671, 19.274], [0.276, 6.83, 14.559], [2.903, 7.184, 24.551], [10.413, 9.167, 20.402], [2.576, 5.434, 22.74], [3.503, 7.795, 12.473], [1.091, 5.193, 18.829], [9.777, 8.995, 16.716], [2.699, 4.157, 13.013], [5.6, 2.141, 15.868], [8.601, 0.484, 17.514], [10.182, 2.524, 14.399], [6.196, 5.599, 18.677], [7.514, 4.717, 11.357], [7.965, 3.735, 18.209], [1.717, 1.787, 15.376], [6.904, 6.119, 14.942], [8.983, 7.291, 12.722], [4.646, 8.842, 16.534], [2.553, 4.074, 15.689], [1.213, 1.977, 18.813]]}, "structure_after_r2SCAN": {"cell_angstrom": [10.5, 10.5, 30.0], "elements": "O O Si Si O O O O O Si O O O Si Si Si O O Si O Si O O Si O Si O Si O O O O O O O Si Si O Si O Si Si Si O O O Si Si O Si O O O O Si O O Si O O O O O O Si O O O O O Si O Hf O O O O Hf Hf Hf O O O O O Hf O Hf O Hf O O O O Hf Hf O O Hf O O O Hf Hf Hf O O O O Hf O O Hf O O Hf Hf O O O O O O O O Hf O Hf O O O O Hf O O O Hf Hf O Hf O O Hf O Ba O Ba O Ba O O O Sr Ba Sr Ba O Ba O O", "tags": "0101110001010011111010110011101101100000001000010100000110111011010100112212122211112121211122221212111212221122211211221221111211121221222112121111111111111111", "positions_angstrom": [[4.548, 9.423, 6.487], [9.768, 3.424, 9.616], [1.286, 8.733, 9.096], [0.564, 2.495, 10.004], [10.468, 4.519, 15.656], [3.68, 1.792, 11.115], [8.358, 1.677, 8.657], [8.595, 7.397, 7.95], [8.01, 4.345, 7.762], [4.591, 5.483, 10.263], [7.079, 8.586, 5.997], [0.314, 1.334, 11.083], [4.397, 6.359, 8.874], [4.321, 5.8, 7.377], [6.197, 9.731, 13.225], [3.713, 0.979, 12.55], [9.01, 8.645, 10.29], [0.829, 5.905, 12.043], [9.461, 3.79, 14.56], [0.946, 1.65, 8.639], [9.338, 7.262, 9.414], [2.76, 8.645, 8.408], [5.976, 1.472, 9.906], [10.178, 6.341, 13.133], [8.089, 6.135, 5.771], [7.242, 4.876, 6.418], [7.544, 9.638, 12.269], [4.564, 2.315, 9.888], [6.354, 10.602, 14.526], [6.336, 0.711, 5.515], [4.876, 10.325, 12.329], [3.098, 5.594, 10.926], [6.229, 2.314, 7.554], [5.693, 8.231, 13.56], [3.799, 1.826, 13.851], [0.662, 1.818, 7.028], [0.393, 9.435, 6.421], [3.767, 2.085, 8.489], [6.037, 2.273, 5.957], [2.039, 2.406, 6.452], [8.977, 3.139, 8.226], [6.831, 1.205, 8.555], [0.921, 10.47, 11.664], [0.237, 0.528, 6.122], [6.647, 10.227, 7.934], [4.456, 2.57, 5.816], [3.451, 2.866, 7.072], [8.901, 8.869, 11.887], [1.895, 8.942, 5.979], [1.947, 4.759, 11.722], [9.952, 2.892, 6.943], [6.951, 3.549, 5.445], [3.434, 4.455, 7.354], [9.718, 8.455, 5.828], [8.378, 7.651, 6.363], [4.974, 3.894, 10.004], [1.542, 3.586, 10.678], [3.227, 8.516, 6.834], [10.226, 9.698, 12.429], [7.948, 3.744, 15.108], [2.237, 0.144, 12.602], [3.613, 6.975, 6.507], [3.081, 6.387, 14.364], [5.654, 6.11, 11.234], [6.135, 9.835, 6.437], [8.839, 5.984, 10.154], [0.512, 7.299, 9.273], [9.228, 5.028, 13.343], [0.296, 9.447, 8.034], [5.799, 5.492, 6.811], [3.551, 4.825, 14.306], [1.506, 9.49, 10.493], [1.848, 0.666, 22.366], [5.683, 9.42, 21.887], [4.218, 7.633, 20.084], [0.48, 0.67, 23.839], [6.802, 2.143, 18.155], [9.685, 2.416, 23.466], [1.847, 7.666, 22.365], [9.685, 9.414, 23.469], [6.554, 9.481, 18.096], [9.59, 0.93, 19.709], [1.629, 0.701, 20.249], [9.239, 6.483, 18.82], [5.728, 7.669, 23.845], [7.763, 7.688, 18.209], [8.54, 0.666, 23.894], [1.505, 5.972, 15.891], [2.96, 2.416, 22.082], [10.716, 5.706, 19.753], [3.825, 5.958, 18.238], [1.717, 4.152, 20.211], [0.481, 7.669, 23.839], [8.54, 4.167, 23.893], [4.432, 9.415, 23.47], [7.097, 7.666, 22.371], [5.089, 4.54, 14.205], [0.433, 5.922, 21.882], [2.902, 0.719, 18.318], [8.208, 2.416, 22.083], [4.147, 2.555, 18.041], [9.716, 3.972, 19.693], [5.438, 5.91, 19.735], [1.848, 4.166, 22.365], [5.371, 9.419, 19.812], [8.539, 7.665, 23.896], [5.728, 0.668, 23.844], [8.209, 5.917, 22.082], [6.77, 4.206, 20.192], [5.562, 2.456, 19.722], [8.211, 9.416, 22.083], [5.729, 4.168, 23.845], [4.432, 5.916, 23.471], [3.082, 0.545, 16.374], [4.301, 4.16, 19.979], [4.433, 2.415, 23.472], [8.01, 0.502, 18.426], [6.802, 7.698, 20.183], [0.433, 9.421, 21.882], [5.682, 5.921, 21.888], [1.273, 7.653, 20.086], [0.48, 4.168, 23.837], [3.287, 4.167, 23.893], [3.889, 9.302, 18.317], [9.144, 9.162, 18.699], [0.407, 2.422, 19.81], [4.344, 0.732, 19.824], [7.097, 0.665, 22.372], [6.832, 0.601, 20.277], [8.193, 7.774, 16.293], [2.164, 7.688, 16.609], [3.288, 0.666, 23.894], [2.718, 7.682, 18.598], [0.433, 2.421, 21.88], [2.961, 9.417, 22.079], [1.376, 9.65, 18.233], [9.684, 5.916, 23.467], [7.096, 4.167, 22.371], [5.681, 2.422, 21.887], [2.954, 4.126, 18.513], [0.354, 6.935, 14.455], [3.287, 7.666, 23.892], [10.723, 9.649, 19.795], [2.96, 5.917, 22.081], [3.588, 7.878, 12.259], [1.308, 5.575, 17.994], [10.202, 9.362, 16.037], [2.57, 4.181, 13.092], [5.711, 2.296, 15.626], [9.042, 0.906, 16.868], [10.187, 2.548, 13.914], [6.471, 6.126, 17.977], [7.586, 4.631, 11.371], [8.255, 4.201, 17.719], [1.664, 2.207, 15.267], [6.992, 6.271, 14.732], [9.044, 7.431, 12.649], [4.602, 9.079, 15.947], [2.837, 4.332, 15.738], [1.547, 2.433, 18.122]]}, "run_times": ["melt and quench of 2 cells with the learned potential PET-MAD, 64 runs (160 atoms): 3,698 to 8,943 s each on 4 vCPUs (AMD EPYC, Intel Xeon).", "r²SCAN relaxation, 128 runs (160 atoms): 133 to 767 s each on 16 vCPUs (AMD EPYC, Intel Xeon).", "HSE06 single point, 4 runs (160 atoms): 456 to 1,087 s each on 16 vCPUs (AMD EPYC, Intel Xeon)."]}